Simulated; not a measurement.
{"title": "First ligand exchange, on α-cristobalite SiO₂(101) with 4.9 single silanols per nm²: CoCp₂ binds at O–H and loses Cp as CpH", "sort": "first ligand exchange", "process": "Steps of this sort occur in a precursor's half-cycle of atomic layer deposition. These molecules and this surface are one of many combinations that were calculated for comparison, and need not be a working process.", "equation": "O–H* + CoCp₂ → O–Co(C₅H₅)* + CpH", "notation": "A star marks what is bound to the surface. Cp is cyclopentadienyl.", "surface": "α-cristobalite SiO₂(101) with 4.9 single silanols per nm²", "molecules": ["CoCp₂, bis(cyclopentadienyl)cobalt", "CpH, cyclopentadiene"], "series": [{"series": "on several surfaces: CoCp₂ binds at X–H and loses Cp as CpH", "what_changes": "the surface", "here": "α-cristobalite SiO₂(101) with 4.9 single silanols per nm²"}, {"series": "on α-cristobalite SiO₂(101) with 4.9 single silanols per nm²: M(C₅H₅)₂ binds at O–H and loses Cp as CpH", "what_changes": "the central atom M", "here": "Co"}, {"series": "on α-cristobalite SiO₂(101) with 4.9 single silanols per nm²: CoL₂ binds at O–H and loses L as HL", "what_changes": "the ligand L", "here": "Cp"}, {"series": "on α-cristobalite SiO₂(101) with 4.9 single silanols per nm²: a precursor of Co binds at O–H and loses Cp as CpH", "what_changes": "the rest of the precursor", "here": "CoCp₂"}], "method": {"slab": "The slab was cut from the bulk crystal, with two sheets of tetrahedra. Its lowest layers are held at the bulk's places, and their cut bonds are capped with H. Its top was annealed with the learned potential PET-MAD-S 1.6, and r²SCAN+rVV10 then chose among several forms. The cell has r²SCAN+rVV10's own lattice constants. For this record DFT relaxed all but the 40 held atoms of the slab's 112 (Si₃₂H₁₆O₆₄), in a periodic cell of 12.86 by 12.86 Å at 99° (1.63 nm²) that is 27.5 Å high.", "dft": "Plane-wave PAW DFT in our DFT code, with a cutoff of 540 eV (around which the plane waves fade out), the Γ point alone, Gaussian smearing of 0.01 eV and a dipole correction. Each gas is one molecule in a box, at the same cutoff. Structures were converged on r²SCAN+rVV10's own forces, to 0.03 eV/Å unless a doubt says otherwise, by our optimiser, in which a learned potential only chooses the next point. Each energy is then a single point with a search for lower electronic states, magnetic ones included. The values in HSE06-D3(BJ), rev-vdW-DF2 and RPBE are such single points on r²SCAN+rVV10's structures, and not those methods' own minima or saddles. RPBE has no dispersion term, so can put a state that dispersion binds, as it does a large adsorbed molecule, far too high.", "search": "Paths were searched with the potential PET-MAD (PET-MAD-S 1.6, learned from r²SCAN without spin), with D3(BJ) added. From 16 choices of reacting atoms it relaxed 239 poses with the bonds half made, tried to climb from 33 of them to saddles, and drove the bonds from 20 other starts, and found 48 paths, repeats included. The choices were of these sorts: at an OH bonded to one Si, with that group's own hydrogen; at an OH bonded to one Si, with the proton of a neighbour, an OH bonded to one Si; at an OH bonded to one Si, with that group's own hydrogen, from a start that also touches an OH bonded to one Si. A second learned potential made 175 further searches for saddles and relaxed 200 poses of the adsorbed gas. The path that is given began as the second potential's proposal. 10 of the lowest paths were then tried in DFT. The record gives one that runs downhill from the gas if there is one, and otherwise the lowest, preferring those without side reactions. Each saddle has a negative curvature in DFT, and was followed down on both sides. A lower path, or another reaction altogether, may exist. Any barrier between the gas and the path's start wasn't searched for in DFT.", "clusters": "A value “on a cluster” is the slab's in HSE06-D3(BJ), plus the named method's less HSE06-D3(BJ)'s on C10H14CoOSi, which is cut from each structure around the reacting atoms, with H on its 3 cut bonds. A gas is its own cluster. Those runs are our DFT code's, all-electron and scalar-relativistic, with the functionals in x2c-TZVPPall with added diffuse functions, and with no counterpoise correction. Whatever the cluster leaves out, such as most of a molecule's binding by dispersion, stays the hybrid's. As a test of the cut, the change from r²SCAN+rVV10 to HSE06-D3(BJ) in the barrier differs by 0.06 eV between cluster and slab, or 5% of that value.", "zero_point_terms": "They are harmonic, from the vibrations of 14 atoms at and around the reacting bonds, with all the others held. Each is for r²SCAN+rVV10's own states, and needn't suit a method whose value is between others. None is given for a value whose free molecule isn't wholly among those atoms.", "warnings": "The optimiser's points go through the program's interface for dynamics, which can warn of a trajectory's energy whenever the search jumps to an unrelated structure. A real change of electronic state at a given structure shows against its single point, and is then listed as a doubt."}, "known_errors": ["This sort of step missed our check against measurements. Against 4 measured apparent activation energies, of silanes with silica's OH and of water with Al–CH₃, with zero-point terms added, r²SCAN+rVV10 was off by 0.27 eV on average (31% of their mean size), and too low in 2. On the same structures the error was 0.26 eV (30%) in HSE06-D3(BJ), 0.28 eV (33%) in rev-vdW-DF2, 0.48 eV (56%) in RPBE. Of 5 differences over 0.3 eV between those cases, r²SCAN+rVV10 had the right sign in 3, and was off by 0.45 eV (55%) on average. One reference was measured in supercritical CO₂, and one is our slope through two measured rates. No barrier of a metal precursor, or on a nitride, was checked. As a rough test of energies, one molecule's ligand exchanges in r²SCAN+rVV10 released this share of a whole cycle's measured heat, which includes the film's condensation: 72% for Al₂O₃.", "In 97 random steps of this kind, searched with one potential, a second search with twice the tries found a path more than 0.1 eV lower, or one with no barrier, in 16, where barriers averaged 0.9 eV. Three slower ones hadn't ended, and neither search can find a mechanism that wasn't among its routes.", "On our structures, mostly of non-metals, VASP's single points repeated 133 of r²SCAN+rVV10's barriers to 0.008 eV on average (1% of their mean size), and 159 reaction energies to 0.012 eV (1%). A finer k-mesh moved such values by under 0.01 eV on average (under 1%), and by 0.17 eV at most.", "Energies are electronic ones, extrapolated to no smearing, with no zero-point, thermal or entropy terms and no spin–orbit coupling. They hold for this slab and coverage, and the slab's size wasn't varied for this case."], "doubts": ["Some of these results are doubtful; see the notes after them."], "reacting_bonds": {"site_and_mechanism": "at an OH bonded to one Si, with that group's own hydrogen", "bonds_to_form": ["H109–C124", "Co113–O105"], "bonds_to_break": ["O105–H109"], "bonds_free_to_break_or_stay": ["Co113–C124", "Co113–C125", "Co113–C126", "Co113–C127", "Co113–C128"]}, "outcome": "One saddle was found on the path. The path's largest rise is from the adsorbed complex to the products apart.", "values": [{"quantity": "barrier", "definition": "The energy of the saddle less that of the adsorbed complex. The path itself starts 0.93 eV above the latter, and no barrier between those two was calculated.", "eV": {"r²SCAN+rVV10": 1.16, "HSE06-D3(BJ)": 1.18, "rev-vdW-DF2": 1.21, "RPBE": 1.37, "ωB97M-V on a cluster": 1.28}, "agreement": "The slab's 3 methods with dispersion span 0.05 eV, or 4% of r²SCAN+rVV10's value.", "zero_point_term_to_add_eV": {"r²SCAN+rVV10": -0.13}}, {"quantity": "saddle's energy from the gas", "definition": "The energy of the saddle less that of the reactants apart. It's negative where the saddle lies below the gas's level.", "eV": {"r²SCAN+rVV10": 0.42, "HSE06-D3(BJ)": 0.41, "rev-vdW-DF2": 0.58, "RPBE": 1.64, "ωB97M-V on a cluster": 0.52}, "agreement": "The slab's 3 methods with dispersion agree on the sign, and span 0.17 eV, or 40% of r²SCAN+rVV10's value. RPBE, without dispersion, has the same sign as r²SCAN+rVV10."}, {"quantity": "reverse barrier", "definition": "The energy of the saddle less that of the path's end.", "eV": {"r²SCAN+rVV10": 0.78, "HSE06-D3(BJ)": 0.67, "rev-vdW-DF2": 0.76, "RPBE": 0.82, "ωB97M-V on a cluster": 0.78}, "agreement": "The slab's 3 methods with dispersion span 0.11 eV, or 14% of r²SCAN+rVV10's value.", "zero_point_term_to_add_eV": {"r²SCAN+rVV10": -0.16}}, {"quantity": "largest rise", "definition": "Each method's own largest rise from one state to a later one, between the reactants and the products, among the states that it calculated. In r²SCAN+rVV10 it's from the adsorbed complex to the products apart.", "eV": {"r²SCAN+rVV10": 1.67, "HSE06-D3(BJ)": 1.18, "rev-vdW-DF2": 2.1, "RPBE": 1.64, "ωB97M-V on a cluster": null}, "agreement": "The slab's 3 methods with dispersion span 0.92 eV, or 55% of r²SCAN+rVV10's value.", "zero_point_term_to_add_eV": {"r²SCAN+rVV10": -0.05}}, {"quantity": "adsorption energy", "definition": "The energy of the adsorbed complex less that of the reactants apart. It's negative where the gas binds, before it reacts. Only places near the reacting sites were searched.", "eV": {"r²SCAN+rVV10": -0.74, "HSE06-D3(BJ)": -0.77, "rev-vdW-DF2": -0.63, "RPBE": 0.27, "ωB97M-V on a cluster": -0.76}, "agreement": "The slab's 3 methods with dispersion agree on the sign, and span 0.14 eV, or 19% of r²SCAN+rVV10's value. RPBE, without dispersion, has the opposite sign to r²SCAN+rVV10."}, {"quantity": "reaction energy", "definition": "The energy of the products apart less that of the reactants apart. It's negative where the step releases energy. The surface after was relaxed from this path's end, and may not be in its lowest form.", "eV": {"r²SCAN+rVV10": 0.93, "HSE06-D3(BJ)": 0.35, "rev-vdW-DF2": 1.47, "RPBE": 1.34, "ωB97M-V on a cluster": null}, "agreement": "The slab's 3 methods with dispersion agree on the sign, and span 1.12 eV, or 120% of r²SCAN+rVV10's value. RPBE, without dispersion, has the same sign as r²SCAN+rVV10."}, {"quantity": "reaction energy to the lowest product found", "definition": "The same equation's energy, to the lowest product of a separate search over sites and conformers, which a learned potential proposed and DFT relaxed. No path to that product was calculated. This case's series take this value. Its route or site, before it relaxed: at an OH bonded to one Si, with that group's own hydrogen, from a start that also touches an OH bonded to one Si. In it O98 is bonded to Si74 and Co113; O105 is bonded to H109, Si81 and Co113; Co113 is bonded to O98, C126, C125, O105, C127, C124 and C128.", "eV": {"r²SCAN+rVV10": 0.54, "HSE06-D3(BJ)": -0.01, "rev-vdW-DF2": 1.16, "RPBE": 1.13}, "agreement": "The slab's 3 methods with dispersion lie on both sides of zero, and span 1.17 eV, or 217% of r²SCAN+rVV10's value. RPBE, without dispersion, has the same sign as r²SCAN+rVV10."}, {"quantity": "reaction energy before anything leaves", "definition": "The energy of the path's end less that of the reactants apart.", "eV": {"r²SCAN+rVV10": -0.37, "HSE06-D3(BJ)": -0.27, "rev-vdW-DF2": -0.18, "RPBE": 0.82, "ωB97M-V on a cluster": -0.26}, "agreement": "The slab's 3 methods with dispersion agree on the sign, and span 0.19 eV, or 51% of r²SCAN+rVV10's value. RPBE, without dispersion, has the opposite sign to r²SCAN+rVV10."}, {"quantity": "desorption energy of what leaves", "definition": "The energy of the products apart less that of the path's end. It includes the surface's relaxation afterwards, and no barrier to it was searched for.", "eV": {"r²SCAN+rVV10": 1.3, "HSE06-D3(BJ)": 0.61, "rev-vdW-DF2": 1.64, "RPBE": 0.52, "ωB97M-V on a cluster": null}, "agreement": "The slab's 3 methods with dispersion agree on the sign, and span 1.03 eV, or 79% of r²SCAN+rVV10's value. RPBE, without dispersion, has the same sign as r²SCAN+rVV10.", "zero_point_term_to_add_eV": {"r²SCAN+rVV10": -0.08}}], "rate_constants": {"about": "log₁₀ of rates in s⁻¹ over one saddle at one site, by harmonic transition-state theory. Each takes its method's energies, and r²SCAN+rVV10's quantum vibrations of the atoms that the zero-point terms cover, with those under 50 cm⁻¹ raised to that. The spread is that of the methods with dispersion. It isn't the whole error, since tunnelling, other paths, anharmonic motion and the other atoms' entropy are left out. None is given where a barrier is too low for the theory, or from a molecule that the method binds by under 3kT. They haven't been checked against measurements, and aren't rates of growth or etching.", "tables": [{"of": "From the adsorbed complex over the saddle. The molecule can desorb instead, so this doesn't rank gases by how readily they react. The products lie above this saddle, so the whole step can be far slower.", "rates": [{"celsius": 100, "log10_per_second": {"r²SCAN+rVV10": -1.6, "HSE06-D3(BJ)": -1.8, "rev-vdW-DF2": -2.3, "RPBE": null, "ωB97M-V on a cluster": -3.2}, "spread_in_decades": 1.6}, {"celsius": 200, "log10_per_second": {"r²SCAN+rVV10": 1.4, "HSE06-D3(BJ)": 1.1, "rev-vdW-DF2": 0.8, "RPBE": null, "ωB97M-V on a cluster": 0.1}, "spread_in_decades": 1.3}, {"celsius": 300, "log10_per_second": {"r²SCAN+rVV10": 3.3, "HSE06-D3(BJ)": 3.1, "rev-vdW-DF2": 2.8, "RPBE": null, "ωB97M-V on a cluster": 2.2}, "spread_in_decades": 1.1}, {"celsius": 400, "log10_per_second": {"r²SCAN+rVV10": 4.6, "HSE06-D3(BJ)": 4.4, "rev-vdW-DF2": 4.2, "RPBE": null, "ωB97M-V on a cluster": 3.7}, "spread_in_decades": 0.9}]}, {"of": "Backwards from the path's end over the saddle. The molecule can desorb instead, so this doesn't rank gases by how readily they react.", "rates": [{"celsius": 100, "log10_per_second": {"r²SCAN+rVV10": 4.3, "HSE06-D3(BJ)": 5.8, "rev-vdW-DF2": 4.7, "RPBE": 3.8, "ωB97M-V on a cluster": null}}, {"celsius": 200, "log10_per_second": {"r²SCAN+rVV10": 6.2, "HSE06-D3(BJ)": 7.4, "rev-vdW-DF2": 6.4, "RPBE": 5.8, "ωB97M-V on a cluster": null}}, {"celsius": 300, "log10_per_second": {"r²SCAN+rVV10": 7.4, "HSE06-D3(BJ)": 8.4, "rev-vdW-DF2": 7.6, "RPBE": 7.0, "ωB97M-V on a cluster": null}}, {"celsius": 400, "log10_per_second": {"r²SCAN+rVV10": 8.3, "HSE06-D3(BJ)": 9.1, "rev-vdW-DF2": 8.5, "RPBE": 8.0, "ωB97M-V on a cluster": null}}]}]}, "notes": ["ωB97M-V on a cluster gave no energy for the surface after the step. A closed shell or a doublet on the cluster can't stand for the slab's spin."], "states": {"about": "All of these are r²SCAN+rVV10's, unless a key names another method. An atom's number is its place in the cell, and a bonded neighbour is any atom within about 1.3 times the sum of the covalent radii, which at a saddle can be a mere contact. Energies count from the surface before the step, with any arriving gas far away. An imaginary wavenumber is from DFT's curvature along a direction that the optimiser's model gave, so its size is a lower limit. Stiff vibrations are the harmonic ones above 1300 cm⁻¹, of the atoms around the reacting bonds alone. Atoms' moments are Hirshfeld's. A slab's gap and edges are those of the whole thin slab at its k-points, surface states and underside included, so they aren't the material's own. Where a molecule has no bound empty level, its LUMO is a state of its box. The dipole is the whole cell's, and is positive where its positive end is on top.", "in_order": [{"state": "the surface before the step", "is": "a minimum", "lengths_Å": {"O105–H109": 0.96}, "stiff_vibrations_per_cm": [3799], "bonded_neighbours_Å": {"O105": "H109 0.96, Si81 1.63", "H109": "O105 0.96"}, "bader_charges_e": {"O105": -1.45, "H109": 0.62}, "gap_eV": {"r²SCAN+rVV10": 6.72, "HSE06-D3(BJ)": 7.77}, "band_edges_from_the_vacuum_eV": {"r²SCAN+rVV10": {"highest_filled": -8.31, "lowest_empty": -1.59}, "HSE06-D3(BJ)": {"highest_filled": -9.17, "lowest_empty": -1.4}}, "dipole_e_Å": -0.08}, {"state": "the arriving gas", "is": "a molecule of CoC₁₀H₁₀", "lengths_Å": {"Co113–C124": 2.09, "Co113–C125": 2.07, "Co113–C126": 2.12, "Co113–C127": 2.06, "Co113–C128": 2.11}, "bonded_neighbours_Å": {"Co113": "10 C at 2.06 to 2.12", "C124": "H129 1.08, C128 1.41, C125 1.44, Co113 2.09", "C125": "H130 1.08, C126 1.41, C124 1.44, Co113 2.07", "C126": "H131 1.08, C125 1.41, C127 1.43, Co113 2.12", "C127": "H132 1.08, C126 1.43, C128 1.43, Co113 2.06", "C128": "H133 1.08, C124 1.41, C127 1.43, Co113 2.11"}, "bader_charges_e": {"Co113": 0.78, "C124": -0.12, "C125": -0.13, "C126": -0.1, "C127": -0.14, "C128": -0.1}, "moments_muB": {"molecule": 1.0, "Co113": 0.81}, "homo_lumo_gap_eV": {"r²SCAN+rVV10": 0.87, "HSE06-D3(BJ)": 2.43}}, {"state": "the adsorbed complex", "is": "a minimum off the path, the lowest that was found with the gas whole, which may lie at another site", "energy_eV": -0.74, "lengths_Å": {"Co113–C124": 2.07, "Co113–C125": 2.14, "Co113–C126": 2.07, "Co113–C127": 2.08, "Co113–C128": 2.11, "Co113–H102": 2.74, "C118–H111": 2.46}, "bonded_neighbours_Å": {"H102": "O98 0.97", "H111": "O107 0.97", "Co113": "10 C at 2.05 to 2.14", "C118": "H123 1.08, C117 1.41, C114 1.43, Co113 2.13", "C124": "H129 1.08, C125 1.43, C128 1.43, Co113 2.07", "C125": "H130 1.08, C126 1.41, C124 1.43, Co113 2.14", "C126": "H131 1.08, C125 1.41, C127 1.44, Co113 2.07", "C127": "H132 1.08, C128 1.41, C126 1.44, Co113 2.08", "C128": "H133 1.08, C127 1.41, C124 1.43, Co113 2.11"}, "bader_charges_e": {"H102": 0.61, "H111": 0.62, "Co113": 0.77, "C118": -0.14, "C124": -0.14, "C125": -0.12, "C126": -0.12, "C127": -0.11, "C128": -0.1, "sum over the atoms from the gas": 0.05}, "moments_muB": {"cell": 1.0, "Co113": 0.82}, "gap_eV": {"r²SCAN+rVV10": 0.91, "HSE06-D3(BJ)": 2.45}, "dipole_e_Å": 0.3}, {"state": "the path's start", "is": "a minimum", "energy_eV": 0.19, "lengths_Å": {"H109–C124": 2.05, "Co113–O105": 2.0, "O105–H109": 0.99, "Co113–C124": 3.05, "Co113–C125": 2.23, "Co113–C126": 2.13, "Co113–C127": 2.95, "Co113–C128": 3.4}}, {"state": "the saddle", "is": "a saddle", "energy_eV": 0.42, "lengths_Å": {"H109–C124": 1.4, "Co113–O105": 1.93, "O105–H109": 1.22, "Co113–C124": 3.01, "Co113–C125": 2.22, "Co113–C126": 2.16, "Co113–C127": 2.99, "Co113–C128": 3.43}, "angles_deg": {"O105–H109–C124": 153, "Co113–C124–H109": 52, "H109–O105–Co113": 97, "C124–Co113–O105": 57, "C125–Co113–O105": 83, "C126–Co113–O105": 101, "C127–Co113–O105": 79, "C128–Co113–O105": 60}, "imaginary_wavenumber_per_cm": 1176, "bonded_neighbours_Å": {"O105": "H109 1.22, Si81 1.61, Co113 1.93", "H109": "O105 1.22, C124 1.40", "Co113": "O105 1.93, C114 2.07, C117 2.07, C115 2.10, C118 2.10, C116 2.11, C126 2.16, C125 2.22", "C124": "H129 1.08, H109 1.40, C128 1.44, C125 1.44", "C125": "H130 1.08, C126 1.42, C124 1.44, Co113 2.22", "C126": "H131 1.08, C125 1.42, C127 1.44, Co113 2.16", "C127": "H132 1.08, C128 1.38, C126 1.44", "C128": "H133 1.08, C127 1.38, C124 1.44"}, "bader_charges_e": {"O105": -1.45, "H109": 0.47, "Co113": 0.91, "C124": -0.17, "C125": -0.12, "C126": -0.14, "C127": -0.1, "C128": -0.05}, "moments_muB": {"cell": 1.0, "Co113": 0.93}, "gap_eV": {"r²SCAN+rVV10": 1.72, "HSE06-D3(BJ)": 3.21}, "dipole_e_Å": 0.31}, {"state": "the path's end", "is": "a minimum", "energy_eV": -0.37, "lengths_Å": {"H109–C124": 1.09, "Co113–O105": 1.86, "O105–H109": 2.53, "Co113–C124": 3.01, "Co113–C125": 2.05, "Co113–C126": 2.12, "Co113–C127": 3.02, "Co113–C128": 3.41}, "bonded_neighbours_Å": {"O105": "Si81 1.59, Co113 1.86", "H109": "C124 1.09", "Co113": "O105 1.86, C125 2.05, C117 2.09, C114 2.10, C118 2.12, C126 2.12, C116 2.14, C115 2.14", "C124": "H109 1.09, H129 1.10, C128 1.50, C125 1.51", "C125": "H130 1.08, C126 1.41, C124 1.51, Co113 2.05", "C126": "H131 1.08, C125 1.41, C127 1.46, Co113 2.12", "C127": "H132 1.08, C128 1.35, C126 1.46", "C128": "H133 1.08, C127 1.35, C124 1.50"}, "bader_charges_e": {"O105": -1.47, "H109": 0.06, "Co113": 0.96, "C124": 0.05, "C125": -0.12, "C126": -0.11, "C127": -0.04, "C128": -0.02}, "moments_muB": {"cell": 1.0, "Co113": 0.94}, "gap_eV": {"r²SCAN+rVV10": 2.12, "HSE06-D3(BJ)": 3.5}, "dipole_e_Å": 0.64}, {"state": "the surface after the step", "is": "a minimum", "lengths_Å": {"Co113–O105": 1.82}, "bonded_neighbours_Å": {"O105": "Si81 1.61, Co113 1.82", "Co113": "O105 1.82, C117 2.11, C116 2.13, C118 2.19, C115 2.23, C114 2.26"}, "bader_charges_e": {"O105": -1.48, "Co113": 1.06}, "moments_muB": {"cell": 3.0, "Co113": 2.53, "O105": 0.12}, "gap_eV": {"r²SCAN+rVV10": 1.7, "HSE06-D3(BJ)": 3.61}, "band_edges_from_the_vacuum_eV": {"r²SCAN+rVV10": {"highest_filled": -5.78, "lowest_empty": -4.07}, "HSE06-D3(BJ)": {"highest_filled": -6.43, "lowest_empty": -2.82}}, "dipole_e_Å": 0.46}, {"state": "the leaving gas", "is": "a molecule of C₅H₆", "lengths_Å": {"H109–C124": 1.1}, "bonded_neighbours_Å": {"H109": "C124 1.10", "C124": "H109 1.10, H129 1.10, C125 1.50, C128 1.50", "C125": "H130 1.08, C126 1.35, C124 1.50", "C126": "H131 1.08, C125 1.35, C127 1.46", "C127": "H132 1.08, C128 1.35, C126 1.46", "C128": "H133 1.08, C127 1.35, C124 1.50"}, "bader_charges_e": {"H109": 0.03, "C124": 0.02, "C125": -0.05, "C126": -0.04, "C127": -0.04, "C128": -0.05}, "homo_lumo_gap_eV": {"r²SCAN+rVV10": 4.15, "HSE06-D3(BJ)": 5.0}}]}, "structures": {"about": "Positions in Å of the reacting groups and the atoms that hold them, with the vacuum along +z. The slab is periodic in its plane, so two bonded atoms may be printed a cell apart. The minima and saddles are r²SCAN+rVV10's.", "the path's start": "Si81 5.08 12.22 12.79; O105 4.87 11.75 14.35; H109 4.72 10.82 14.66; Co113 4.65 12.92 15.96; C114 4.87 14.78 15.05; C115 6.14 14.38 15.62; C116 5.96 14.20 17.00; C117 4.58 14.47 17.29; C118 3.92 14.88 16.09; H119 4.67 14.96 14.00; H120 7.05 14.18 15.07; H121 6.70 13.87 17.70; H122 4.13 14.40 18.27; H123 2.89 15.15 15.98; C124 4.80 9.92 16.49; C125 4.79 11.11 17.25; C126 3.46 11.66 17.20; C127 2.68 10.77 16.40; C128 3.50 9.72 15.97; H129 5.65 9.28 16.34; H130 5.57 11.42 17.93; H131 3.04 12.36 17.90; H132 1.60 10.84 16.30; H133 3.20 8.88 15.35", "the saddle": "Si81 5.08 12.23 12.85; O105 4.86 11.79 14.38; H109 4.90 10.74 15.01; Co113 4.60 12.96 15.89; C114 4.84 14.81 15.00; C115 6.08 14.44 15.65; C116 5.81 14.27 17.02; C117 4.42 14.54 17.23; C118 3.83 14.92 15.99; H119 4.70 14.98 13.95; H120 7.01 14.23 15.15; H121 6.52 13.95 17.77; H122 3.91 14.48 18.18; H123 2.80 15.18 15.82; C124 4.77 9.97 16.17; C125 4.88 11.10 17.07; C126 3.58 11.63 17.25; C127 2.66 10.79 16.54; C128 3.37 9.77 15.95; H129 5.52 9.20 16.09; H130 5.76 11.35 17.64; H131 3.28 12.31 18.04; H132 1.58 10.92 16.53; H133 2.96 8.98 15.32", "the path's end": "Si81 5.03 12.25 12.87; O105 4.70 11.77 14.36; H109 5.79 9.88 15.64; Co113 4.72 12.82 15.89; C114 4.86 14.74 15.06; C115 6.14 14.40 15.60; C116 5.97 14.17 16.98; C117 4.58 14.36 17.29; C118 3.90 14.76 16.11; H119 4.64 14.94 14.02; H120 7.05 14.26 15.04; H121 6.74 13.86 17.67; H122 4.14 14.24 18.26; H123 2.85 14.99 16.01; C124 5.08 9.89 16.47; C125 4.94 11.23 17.16; C126 3.58 11.57 17.16; C127 2.83 10.54 16.46; C128 3.68 9.58 16.03; H129 5.43 9.14 17.20; H130 5.65 11.54 17.92; H131 3.10 12.25 17.85; H132 1.77 10.57 16.29; H133 3.43 8.72 15.43"}, "notes_on_the_results": {"doubts": ["The path's start lies 0.93 eV above the adsorbed complex. No path up to it was converged, so a higher saddle may lie there. Or a much easier way may start from that complex.", "The program warned of the electronic state or energy of the lowest product (changed spin).", "The program warned of the lowest product in HSE06-D3(BJ) (dispersion reference change).", "The total spin changes between the path's end and the products apart. The crossing between the spin states wasn't calculated, and may lie higher or slow the step.", "The path starts where Co113–C124, Co113–C127 and Co113–C128 parted already. No path up to there was converged, so a higher saddle may come first.", "The program warned of the electronic state or energy of the surface after the step (changed spin)."]}, "run_times": ["search for the step's paths with the learned potential PET-MAD and D3(BJ) (133 atoms): 5,480 s on 16 vCPUs (Intel Xeon).", "first guesses at the step's saddles with the learned potential PET-MAD and D3(BJ) (133 atoms): 310 s on 16 vCPUs (Intel Xeon).", "searches for saddles and their ends with a learned potential, and not DFT, 3 runs (133 atoms): 34 to 374 s each on one shared H100.", "turning groups about their bonds, with no energies: 2 s on 4 vCPUs (AMD EPYC).", "relaxations with a learned potential, and not DFT, 2 runs (122 to 133 atoms): 37 to 48 s each on one shared H100.", "checks of the proposed structures with the learned potential PET-MAD and D3(BJ), 2 runs (133 atoms): 76 to 1,315 s each on 8 vCPUs (AMD EPYC).", "r²SCAN+rVV10 relaxation in our DFT code, with the learned potential PET-MAD choosing the steps, 11 runs (112 to 133 atoms): 40 to 1,445 s each on 16 vCPUs (AMD EPYC).", "r²SCAN+rVV10 single point in our DFT code, with a search for lower electronic states, 14 runs (112 to 133 atoms): 43 to 477 s each on 16 vCPUs (AMD EPYC, Intel Xeon).", "r²SCAN+rVV10 relaxation of a molecule in our DFT code, with the learned potential PET-MAD choosing the steps (21 atoms): 61 s on 16 vCPUs (AMD EPYC).", "r²SCAN+rVV10 single point of a molecule in our DFT code, with a search for lower electronic states (21 atoms): 43 s on 16 vCPUs (Intel Xeon).", "r²SCAN+rVV10 search for saddles and their ends in our DFT code, with the learned potential PET-MAD choosing the steps, 3 runs (133 atoms): 4,521 to 7,645 s each on 16 vCPUs (AMD EPYC).", "search for the lowest product with the learned potential PET-MAD and D3(BJ) (133 atoms): 395 s on 16 vCPUs (Intel Xeon).", "r²SCAN+rVV10 relaxation of a molecule in our DFT code, with the learned potential PET-MAD choosing the steps, 2 runs (11 atoms): 18 to 29 s each on 8 vCPUs (AMD EPYC, Intel Xeon).", "r²SCAN+rVV10 single point of a molecule in our DFT code, with a search for lower electronic states, 2 runs (11 atoms): 28 to 71 s each on 8 vCPUs (AMD EPYC, Intel Xeon).", "rev-vdW-DF2 single point in our DFT code, with a search for lower electronic states, 2 runs (112 to 122 atoms): 34 to 168 s each on 16 vCPUs (AMD EPYC).", "RPBE single point in our DFT code, with a search for lower electronic states, 2 runs (112 to 122 atoms): 29 to 76 s each on 16 vCPUs (AMD EPYC).", "HSE06-D3(BJ) single point in our DFT code, with a search for lower electronic states, 2 runs (112 to 122 atoms): 18 to 30 s each on one H200.", "ωB97M-V single point in our DFT code, with a search for lower electronic states (122 atoms): 48 s on one H200.", "rev-vdW-DF2 single point of a molecule in our DFT code, with a search for lower electronic states (21 atoms): 41 s on 16 vCPUs (AMD EPYC).", "RPBE single point of a molecule in our DFT code, with a search for lower electronic states (21 atoms): 24 s on 16 vCPUs (AMD EPYC).", "HSE06-D3(BJ) single point of a molecule in our DFT code, with a search for lower electronic states (21 atoms): 21 s on one H200.", "rev-vdW-DF2 single point of a molecule in our DFT code, with a search for lower electronic states (11 atoms): 23 s on 8 vCPUs (AMD EPYC).", "RPBE single point of a molecule in our DFT code, with a search for lower electronic states (11 atoms): 13 s on 8 vCPUs (AMD EPYC).", "HSE06-D3(BJ) single point of a molecule in our DFT code, with a search for lower electronic states (11 atoms): 26 s on 8 vCPUs (Intel Xeon).", "rev-vdW-DF2 single points on 4 structures in our DFT code, with a search for lower electronic states (133 atoms): 446 s on 16 vCPUs (AMD EPYC).", "RPBE single points on 4 structures in our DFT code, with a search for lower electronic states (133 atoms): 259 s on 16 vCPUs (AMD EPYC).", "HSE06-D3(BJ) single points on 4 structures in our DFT code, with a search for lower electronic states (133 atoms): 101 s on one H200.", "r²SCAN+rVV10 force constants by finite differences in our DFT code, 6 runs (21 to 133 atoms): 117 to 1,805 s each on 16 vCPUs (AMD EPYC).", "r²SCAN+rVV10 force constants by finite differences in our DFT code (11 atoms): 259 s on 8 vCPUs (AMD EPYC).", "single points of a molecule or a capped cluster in HSE06-D3(BJ), ωB97M-V, r²SCAN+rVV10, in a triple-zeta basis, in our DFT code, 6 runs (6 to 27 atoms): 5 to 392 s each on 8 vCPUs (AMD EPYC, Intel Xeon)."]}